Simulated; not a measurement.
{"formula": "C12H8O4", "space_group": "P-1", "property": "Bader charges", "method": {"name": "r²SCAN+rVV10, with Bader's analysis of the density", "program": "our DFT code", "known_error": "In our tests on over 100 crystals, our DFT code's and VASP's mean charges of an element differed by 0.01 e in the median, and by about 0.3 e at most, in perchlorates, where our DFT code's match a calculation with all the electrons."}, "notes": ["Sites are numbered by element in the order of the structure's list, and are given only where an element's atoms differ by 0.05 e or more.", "A Bader charge is not an oxidation state: in a salt it's usually smaller, and in an alloy it also counts how the atoms share the space.", "Our own script averages the atoms' charges, and gives any maximum of the density on a bond between two like atoms of a non-metal or metalloid to those atoms.", "The remaining notes are on the crystal's structure and ground state.", "In a crystal of molecules, the gap in r²SCAN+rVV10 was typically 35 to 45% narrower than by G₀W₀ in our tests."], "values": {"mean_charges_e": {"C": 0.27, "H": 0.22, "O": -1.24}, "charges_of_unlike_sites_e": {"C1": 1.71, "C2": 1.65, "C3": -0.02, "C4": 0.01, "C5": -0.04, "C6": 0.01, "C7": -0.01, "C8": -0.03, "C9": -0.01, "C10": -0.01, "C11": -0.03, "C12": -0.03, "H1": 0.66, "H2": 0.66, "H3": 0.06, "H4": 0.08, "H5": 0.07, "H6": 0.08, "H7": 0.06, "H8": 0.05}, "mean_basin_volumes_Å3": {"C": 9.4, "H": 5.4, "O": 16.9}}, "structure": {"cell": {"a": 7.053, "b": 8.841, "c": 9.151, "alpha": 112.9, "beta": 106.39, "gamma": 88.09}, "sites": [["C", "2i", 0.0974, 0.1946, 0.185], ["C", "2i", 0.1133, 0.1931, 0.5013], ["C", "2i", 0.1734, 0.345, 0.3408], ["C", "2i", 0.1868, 0.3436, 0.4942], ["C", "2i", 0.2145, 0.4969, 0.1723], ["C", "2i", 0.2286, 0.49, 0.3271], ["C", "2i", 0.2598, 0.4872, 0.6399], ["C", "2i", 0.2665, 0.6411, 0.1647], ["C", "2i", 0.3007, 0.6349, 0.4756], ["C", "2i", 0.3161, 0.6289, 0.6305], ["C", "2i", 0.3347, 0.7847, 0.3109], ["C", "2i", 0.3523, 0.7814, 0.4628], ["H", "2i", 0.0775, 0.0916, 0.6403], ["H", "2i", 0.1665, 0.9869, 0.0504], ["H", "2i", 0.1604, 0.3877, 0.0588], ["H", "2i", 0.2678, 0.4833, 0.7582], ["H", "2i", 0.2523, 0.6464, 0.0459], ["H", "2i", 0.37, 0.7398, 0.742], ["H", "2i", 0.3704, 0.8981, 0.3016], ["H", "2i", 0.4041, 0.891, 0.5761], ["O", "2i", 0.0262, 0.0746, 0.3738], ["O", "2i", 0.0728, 0.8208, 0.9061], ["O", "2i", 0.1439, 0.196, 0.6508], ["O", "2i", 0.2314, 0.0914, 0.1506]], "relaxed_in": "r²SCAN+rVV10", "starting_structure": "a measured one from the Crystallography Open Database"}, "ground_state": {"method": "r²SCAN+rVV10", "program": "our DFT code", "energy_above_hull_meV_per_atom": 192, "magnetic_order": "none"}, "notes_on_the_results": {"notes": ["The basins leave out 11% of the cell, where the density is under 0.001 electrons per bohr³.", "The remaining notes are on the crystal's structure and ground state.", "Its volume ends 6% smaller than in the measured structure from which it began. The calculation leaves out thermal and zero-point expansion."]}, "run_times": {"this_property": ["Our DFT code, r²SCAN+rVV10 single point with Bader charges (48 atoms, 80 k-points): 19 s on 16 vCPUs (AMD EPYC)."]}}